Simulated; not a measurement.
{"formula": "Ba12Pt5Au", "space_group": "C2/m", "property": "orbital make-up of the electronic states", "method": {"name": "r²SCAN+rVV10, with Löwdin's projections of the states", "program": "our DFT code", "known_error": "In our tests on 61 crystals, our DFT code and VASP agreed within 0.05 eV on a centre and 1 point on a share nine times in ten, but another choice of orbitals often changes a share by 10 to 60% of itself, and typically moves a centre by 0.1 eV, or by 0.3 for an early metal's d and 0.7 for a metal's p."}, "notes": ["Our DFT code projects the states on free atoms' orbitals, made orthogonal by Löwdin's method, and our own script averages over energy, so counts and shares are approximate.", "A shell's centre is the mean energy of the middle 80% of its filled states, over all its element's atoms, and its marks are the means around their 10% and 90% points. Its count includes its share of the bonds, so a formally empty shell has one too.", "Energies are from the Fermi level, and states are counted down to −12 eV, or −17 for Ba 5p. A shell may have gaps between its marks, so its centre is a mean and needn't be a level. Weight in a distant band can pull a mark far out, and the centre too.", "Densities of states are of both spins, and are converged to about 5%, except beside narrow peaks and in dips. Those at the Fermi level are averaged over about 0.1 eV, so beside a steep edge they take in its tail.", "The rest of the states lies in shells that aren't named, such as most elements' outer s, or in no orbital, as between the atoms. Most metals' empty p shells aren't projected on, so their neighbours' counts and shares take in part of that weight.", "The empty d shell of Ba is projected on for the shares, and not for the counts.", "The d shell of Ba is wide enough to take in part of the neighbours' states, so its weight at the Fermi level can be too high.", "These states are calculated without spin–orbit coupling, which would split Au 5d, Ba 5p and Pt 5d."], "values": {"filled_shells": {"Ba 5p": {"electrons_per_atom": 6.0, "centre_eV": -14.22, "lower_mark_eV": -14.5, "upper_mark_eV": -14.0}, "Pt 5d": {"electrons_per_atom": 9.5, "centre_eV": -3.03, "lower_mark_eV": -3.3, "upper_mark_eV": -2.8}, "Au 5d": {"electrons_per_atom": 9.8, "centre_eV": -4.97, "lower_mark_eV": -5.0, "upper_mark_eV": -4.9}}, "states_at_the_fermi_level_per_eV_per_atom": 0.54, "mean_states_per_eV_per_atom_in_ranges_from_the_fermi_level": {"−1.5 to 0 eV": 0.47, "−0.3 to 0 eV": 0.46, "0 to 0.3 eV": 0.7, "0 to 1.5 eV": 1.25}, "shares_at_the_fermi_level_percent": {"Ba 5d": 66, "Pt 5d": 2, "the rest": 32}, "states_at_the_fermi_level_per_eV_per_atom_of_its_element": {"Ba 5d": 0.53, "Pt 5d": 0.037, "Au 5d": 0.013}}, "structure": {"cell": {"a": 7.918, "b": 13.713, "c": 15.187, "beta": 80.07}, "sites": [["Ba", "4i", 0.1156, 0, 0.615], ["Ba", "4i", 0.2969, 0, 0.1111], ["Ba", "8j", 0.2035, 0.1666, 0.8889], ["Ba", "8j", 0.1351, 0.3269, 0.6149], ["Pt", "2a", 0, 0, 0], ["Pt", "4g", 0, 0.3333, 0], ["Pt", "4h", 0, 0.1667, 0.5], ["Au", "2d", 0, 0.5, 0.5]], "relaxed_in": "r²SCAN+rVV10", "starting_structure": "a calculated one from the Alexandria database"}, "ground_state": {"method": "r²SCAN+rVV10", "program": "our DFT code", "energy_above_hull_meV_per_atom": 2, "magnetic_order": "none"}, "notes_on_the_results": {"notes": ["Within 1.5 eV of the Fermi level the density of states, per eV and atom and averaged over about 0.1 eV, is highest (2.11) at +1.40 eV. Within 1.5 eV of the Fermi level it is lowest (0.083) at the lower end of that range."]}, "run_times": {"this_property": ["Our DFT code, r²SCAN+rVV10 single point with density of states, 2 runs (18 atoms, 108 k-points, 500-point k-mesh for the density of states): 2.6 to 2.7 min each on 16 vCPUs (AMD EPYC).", "Of these, the runs added for the analysis of the shells (methods run: r²SCAN+rVV10) used 41 vCPU-minutes.", "Of these, the runs added for the analysis of the Fermi level (methods run: r²SCAN+rVV10) used 43 vCPU-minutes.", "A calculation may also rest on runs that weren't added for it."]}}